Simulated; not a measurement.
{"material": "amorphous Sb₂₃Ge₇S₅₀Se₂₀", "nominal_atomic_percent": {"Ge": 7.0, "S": 50.0, "Sb": 23.0, "Se": 20.0}, "how_its_cells_were_made": "A learned potential (a NEP) cooled 6 melts of about 100 atoms (starting temperature 1200 K) at 0.7 K/ps, under 0.3 GPa, and another, PET-MAD, annealed them. VASP, in r²SCAN+rVV10 without spin, then relaxed each glass's atoms and volume at 0 K. The melts were cooled under a load, which was chosen to bring six trial glasses near their measured densities. So fast a quench leaves more disorder than a real glass has, and the composition may really crystallise or unmix.", "cell": "Number 1 of 6. One cell's values scatter about the glass's.", "atoms_in_the_cell": {"Ge": 7, "S": 49, "Sb": 22, "Se": 20}, "structure": {"method": "A learned potential's quench, last relaxed in r²SCAN+rVV10 by our DFT code.", "cubic_cell_side_angstrom": 14.108, "positions_angstrom": {"Ge": [[11.66, 0.46, 12.24], [2.5, 4.77, 0.62], [0.68, 3.37, 7.97], [12.26, 6.84, 12.36], [4.81, 9.68, 1.54], [6.78, 3.27, 9.6], [0.35, 12.11, 12.1]], "S": [[12.23, 12.41, 12.3], [0.79, 11.1, 10.13], [4.59, 9.42, 10.05], [7.82, 6.99, 14.07], [10.47, 4.92, 1.28], [12.17, 10.87, 4.92], [2.85, 10.19, 2.42], [6.89, 0.16, 3.52], [13.07, 6.72, 0.33], [12.38, 1.89, 13.77], [4.57, 8.27, 13.91], [1.05, 10.75, 13.67], [4.77, 12.51, 13.78], [9.15, 8.01, 11.21], [10.76, 12.74, 1.62], [1.87, 5.38, 12.68], [10.66, 8.45, 12.51], [6.09, 11.41, 0.85], [2.74, 8.13, 6.96], [2.23, 6.55, 1.84], [12.26, 3.94, 5.27], [7.1, 3.62, 2.75], [8.75, 2.23, 9.54], [13.03, 4.4, 8.8], [13.24, 8.5, 7.88], [11.64, 0.19, 4.69], [5.76, 9.25, 6.03], [12.27, 7.31, 4.67], [5.13, 5.84, 4.88], [4.56, 3.93, 0.52], [10.24, 6.46, 7.69], [12.16, 1.46, 10.3], [1.78, 1.64, 2.0], [9.59, 1.63, 1.8], [13.89, 12.34, 2.3], [5.67, 1.95, 8.12], [3.1, 8.41, 10.78], [5.74, 2.82, 11.53], [3.49, 13.49, 3.6], [8.13, 3.86, 6.24], [1.68, 4.64, 6.45], [0.13, 1.41, 6.96], [13.94, 7.61, 11.18], [1.41, 14.06, 12.21], [5.58, 12.77, 6.64], [7.66, 5.14, 13.14], [11.22, 4.99, 11.64], [0.95, 3.15, 0.94], [6.33, 8.94, 2.95]], "Sb": [[0.41, 4.21, 4.37], [11.2, 8.5, 6.51], [9.47, 4.17, 3.42], [7.71, 0.61, 7.99], [11.86, 1.83, 6.48], [7.96, 6.26, 6.81], [12.71, 9.89, 9.82], [5.27, 5.03, 12.48], [3.93, 10.17, 7.54], [3.37, 13.8, 6.82], [13.67, 12.83, 4.66], [13.24, 3.54, 11.15], [8.69, 13.7, 0.79], [10.08, 2.99, 13.91], [6.0, 3.56, 4.99], [2.07, 12.31, 1.3], [6.31, 6.41, 2.72], [1.17, 7.55, 13.69], [4.76, 1.21, 2.64], [12.59, 9.23, 3.11], [1.28, 0.2, 9.75], [5.85, 12.17, 4.2]], "Se": [[1.18, 1.72, 4.23], [2.05, 11.58, 6.39], [6.57, 8.43, 12.94], [3.64, 13.3, 9.38], [10.14, 9.21, 2.23], [8.7, 6.69, 3.85], [7.73, 10.01, 6.49], [2.14, 2.71, 9.71], [12.35, 12.25, 8.4], [9.12, 11.78, 10.07], [9.3, 0.18, 12.37], [10.11, 12.17, 7.84], [5.0, 0.57, 0.07], [8.42, 11.6, 4.89], [6.84, 5.58, 9.31], [3.09, 6.25, 9.84], [4.27, 6.76, 7.94], [10.74, 10.78, 0.58], [6.99, 12.71, 9.78], [9.29, 9.21, 9.41]]}}, "density": {"method": "The volume that VASP's r²SCAN+rVV10 gave after the learned potential's quench.", "known_error": "It was about 4% under the measured density in 32 chalcogenide glasses and films.", "g_per_cm3": 3.75}, "thermal_conductivity": {"method": "Calculated by the harmonic theory of Allen and Feldman, in r²SCAN+rVV10 without spin, by our plane-wave PAW DFT code. That relaxed the cell's atoms again at its volume, to 0.003 eV/Å, and found its force constants by perturbation theory, at 300 eV and Γ. They were interpolated to 4×4×4 wavevectors. The long-ranged forces of the Born charges are left out in this cell, where the filled and empty levels at that k-point, which may be a defect's, lie within 0.5 eV, and the levels there are smeared by 0.05 eV. A mode's diffusivity sums its couplings to the others by the heat flux, and we gave that sum's delta function a Gaussian's standard deviation of 0.47 meV, which is four spacings of the lower half of the modes. The modes have Bose–Einstein statistics, and the structure is frozen at every temperature. Anharmonicity, the long free paths of sound waves, any electrons' heat and a film's interfaces are left out.", "known_error": "It usually reads low, and it failed its check on changes. For about 35 chalcogenide glasses and films at room temperature, it gave a median of about 0.75 of the measured value, and 0.6 to 1.15 for eight in ten. Most bulk selenides read about 0.7, as did Ge₂Sb₂Te₅, the best-measured film, while one laboratory's films and two Te-rich glasses mostly read high. It followed the changes among bulk Ge–Ga–Se glasses, but among like tellurides it did worse than assuming none. Other temperatures are unchecked, and many such glasses soften or crystallise below 600 K.", "cautions": ["Some of these results are doubtful; see the notes after them."], "at_300_k_w_per_m_k": 0.159, "along_x_y_and_z_at_300_k_w_per_m_k": [0.137, 0.167, 0.174], "by_temperature_w_per_m_k": {"100 K": 0.139, "150 K": 0.15, "200 K": 0.155, "250 K": 0.158, "300 K": 0.159, "400 K": 0.161, "500 K": 0.162, "600 K": 0.162}, "notes_on_the_results": {"cautions": ["In this cell, some interpolated modes away from Γ are imaginary, and are left out."]}}, "run_times": ["r²SCAN+rVV10 relaxation, perturbation theory and Allen–Feldman sums in our DFT code (98 atoms): 618 s on 16 vCPUs (AMD EPYC)."]}